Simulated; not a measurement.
{"formula": "FeRh5Pd2", "space_group": "I4/mmm", "property": "electric field gradients and quadrupole couplings", "method": {"name": "r²SCAN", "program": "our DFT code", "known_error": "In our tests on 74 crystals, none a known magnet or with a U, 83 quadrupole couplings lay typically 10% from the measured ones, but small ones can be far off, and in four salts with nearly degenerate d orbitals Fe's Mössbauer splittings were mostly 1.6 to 3 times too large."}, "notes": ["The gradients are for atoms at rest. Vzz is the tensor's principal value of largest size. A coupling is the size of eQVzz/h, for the isotope's tabulated quadrupole moment Q (Stone, IAEA, INDC(NDS)-0833, 2021). A site's number counts its element's sites in the structure's order.", "The gradient at Pd is what is left of large parts that cancel. In our repeats of gradients over 0.3 × 10²¹ V/m² that passed our other checks, our DFT code's and VASP's sizes differed by over a quarter at 3 of 36 sites of Pd and 12 of 55 of Pt.", "The gradients are those of the magnetic state, whose order, uneven filling of the orbitals or slight distortion can give a site a gradient or an asymmetry that the structure's symmetry forbids. Where it makes a site's atoms differ, the largest is given. An NQR line leaves out the hyperfine field of that order, which would split it.", "The remaining notes are on the crystal's structure and ground state.", "r²SCAN puts the magnetic metals Cr, Fe and Co too low in energy beside many of their compounds, so one that has been made can seem unstable, most of all where that element is among its competing phases.", "r²SCAN can give a metal moments that are too large, or that the real one lacks, and can choose the wrong order."], "caution": "Some of these results are doubtful; see the notes after them.", "structure": {"cell": {"a": 3.808, "c": 15.355}, "sites": [["Fe", "2a", 0, 0, 0], ["Rh", "2b", 0, 0, 0.5], ["Rh", "8g", 0, 0.5, 0.1199], ["Pd", "4e", 0, 0, 0.2517]], "relaxed_in": "r²SCAN", "starting_structure": "a calculated one from the Alexandria database"}, "values": {"sites": {"Fe": {"Vzz_1e21_V_per_m2": -1.09, "asymmetry": 0.0}, "Rh1": {"Vzz_1e21_V_per_m2": -1.24, "asymmetry": 0.0}, "Rh2": {"Vzz_1e21_V_per_m2": 0.84, "asymmetry": 0.86}, "Pd": {"Vzz_1e21_V_per_m2": 1.07, "asymmetry": 0.0, "Vzz_axis": "along c", "isotope": "105Pd", "quadrupole_coupling_size_MHz": 17.1, "highest_NQR_line_MHz": 5.12}}}, "ground_state": {"method": "r²SCAN", "program": "our DFT code", "energy_above_hull_meV_per_atom": 61, "magnetic_order": "ferromagnetic"}, "notes_on_the_results": {"notes": ["By Löwdin's projections, Pd's d orbitals hold 9.24 electrons, and dxy + dx²−y² − (dxz + dyz)/2 − dz² is +0.02, with z along the axis of Vzz. These counts move charge from anions to cations, so they compare only between sites with like neighbours, and to about 0.03 electron. A positive imbalance makes Vzz more positive, but uneven p orbitals, which aren't counted, often outweigh it.", "At Fe, Rh1 and Rh2, a coarser mesh of k-points may change the gradient by up to a quarter, or by 0.04 × 10²¹ V/m² where it is small.", "Where the asymmetry is near 1, Vzz's sign and axis say little."]}, "run_times": {"this_property": ["Our DFT code, r²SCAN single point with electric field gradients, 2 runs (8 atoms, spin-polarised): 61 s (1,728 k-points) and 77 s (3,888 k-points) on 16 vCPUs (Intel Xeon).", "Our DFT code, r²SCAN single point (8 atoms, 1,600 k-points, spin-polarised): 35 s on 16 vCPUs (AMD EPYC).", "Together these used 46 vCPU-minutes."]}}